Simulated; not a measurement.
{"formula": "Na2Se", "space_group": "Fm-3m", "property": "infrared spectrum", "method": {"name": "r²SCAN+rVV10, from the harmonic vibrations at Γ and the Born charges, with the response to a field in r²SCAN", "program": "dft", "known_error": "In our tests of r²SCAN on 200 measured infrared and Raman lines of 41 crystals, half of the frequencies were within 1.6% and nine in ten within 7%, soft ones worst, but no intensity was compared with a measurement."}, "notes": ["By symmetry, the optical modes are T2g, seen in Raman spectra alone; and T1u, seen in infrared spectra alone.", "Only a few kinds of bond are examined in naming a mode's motion, so it may also stretch others.", "The lines are at their harmonic, transverse frequencies. Stability away from Γ wasn't calculated. Intensities are areas, averaged over directions and for a mole of the formula as it's written. A relative one has the largest as 100, and is null where symmetry forbids the line. Only the main shares of the kinetic energy are given.", "The remaining notes are on the crystal's structure and ground state.", "The gap in r²SCAN+rVV10 is typically 20 to 30% too narrow, by our tests."], "caution": "The crystal's structure or ground state is in some doubt; see the notes after the results.", "structure": {"cell": {"a": 6.751}, "sites": [["Na", "8c", 0.25, 0.25, 0.25], ["Se", "4a", 0, 0, 0]], "relaxed_in": "r²SCAN+rVV10", "starting_structure": "a measured one from the Crystallography Open Database"}, "values": {"infrared_active_lines": 1, "strongest_line_cm-1": 168, "its_intensity_km_per_mol": 362, "total_intensity_km_per_mol": 362, "highest_polar_longitudinal_frequency_cm-1": 225, "lines": [{"frequency_cm-1": 168, "symmetry": "T1u", "relative_intensity": 100, "raman_active": false, "kinetic_energy": "Na 63%, Se 37%", "motion": "stretches Na–Se"}, {"frequency_cm-1": 183, "symmetry": "T2g", "relative_intensity": null, "raman_active": true, "kinetic_energy": "Na 100%"}]}, "ground_state": {"method": "r²SCAN+rVV10", "program": "dft", "energy_above_hull_meV_per_atom": 0, "magnetic_order": "none"}, "notes_on_the_results": {"notes": ["The Born charges, as means over directions and each element's atoms, are 0.95 for Na and −1.90 for Se. A flat surface's strongest phonon polariton, at which the permittivity is −1, lies at 214 cm⁻¹.", "The remaining notes are on the crystal's structure and ground state.", "Learned potentials relaxed some other structures of this formula and put them higher, and DFT didn't calculate them, so one may still be lower."]}, "run_times": {"this_property": ["r²SCAN+rVV10 finite-difference Γ-point phonons with their ground state (3 atoms, 6×6×6 k-mesh): 13 s on 4 vCPUs (AMD EPYC).", "r²SCAN DFPT permittivity and Born charges with their ground state (3 atoms, 6×6×6 k-mesh, further k-points of its own for the field's response): 9 s on 4 vCPUs (AMD EPYC).", "Together these used 88 vCPU-seconds."]}}